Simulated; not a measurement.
{"formula": "La4Ga3Ge", "space_group": "Pmm2", "property": "magnetic ground state among collinear orders", "method": {"name": "r²SCAN", "program": "dft", "known_error": "On metals with no moment on V to Ni or in an f shell in our tests, it told rightly whether a magnet has a net moment or is an antiferromagnet in 4 of 7, gave moments to 7 of 18 that have no magnetic order, and made weak magnets' moments several times too large. Its competing phases and elements may have used any of our builds. Put on one zero, their energies agreed within 0.13 meV per atom in nine of ten, but about one magnetic run in fifty ended in another state."}, "notes": ["The moments are spins alone, and a site's is that within a sphere whose radius is about 0.4 of its atom's shortest bond.", "A label such as La1 counts that element's sites, in the structure's order.", "The polarisation is averaged over about 0.1 eV.", "r²SCAN can give a metal moments that are too large, or that the real one lacks, and can choose the wrong order."], "caution": "Some of these results are doubtful; see the notes after them.", "structure": {"cell": {"a": 4.216, "b": 4.581, "c": 11.538}, "sites": [["La", "1a", 0, 0, 0], ["La", "1b", 0, 0.5, 0.5025], ["La", "1c", 0.5, 0, 0.2806], ["La", "1d", 0.5, 0.5, 0.7839], ["Ga", "1a", 0, 0, 0.7088], ["Ga", "1b", 0, 0.5, 0.2101], ["Ga", "1c", 0.5, 0, 0.5736], ["Ge", "1d", 0.5, 0.5, 0.0719]], "relaxed_in": "r²SCAN", "starting_structure": "a calculated one from the Alexandria database"}, "values": {"magnetic_order": "ferromagnetic", "kind_of_order_is_decided_in_this_method": false, "net_moment_μB_per_formula_unit": 1.41, "magnetisation_T": 0.074, "site_moments_μB": {"La1": 0.17, "La2": 0.08, "La3": 0.11, "La4": 0.13}, "spin_polarisation_at_fermi_level_percent": 43, "list_of_orders": [{"order": "parallel spins", "energy_meV_per_magnetic_atom": 0}, {"order": "spins opposed in all of the La1–La4 pairs at 9.56 Å", "energy_meV_per_magnetic_atom": 0.4}, {"order": "no moments", "energy_meV_per_magnetic_atom": 25}]}, "ground_state": {"method": "r²SCAN", "program": "dft", "energy_above_hull_meV_per_atom": 15}, "notes_on_the_results": {"notes": ["By their coarse meshes of k-points, the list's energies can be several meV off.", "The magnetic order is undecided, since the lowest states are too close to rank with confidence. One of them has opposed spins and no net moment, and the values are for another.", "No state is clearly lower than this one, of those found from ten collinear starts. The list's distances and energies, per magnetic atom, are from rougher runs with fewer k-points, on the structure relaxed from parallel spins. With the full k-points, and relaxed only where that promised a gain, the best other state lies 0.1 meV per magnetic atom lower. That is so slight that parallel spins are shown by convention. Most of the moment lies outside the spheres of the atoms that count as magnetic, so these energies aren't couplings between those atoms' spins. The atoms that count as magnetic here are 3/4 of the La."]}}